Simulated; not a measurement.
{"formula": "Ag2GaBS4", "space_group": "I-4", "property": "point defect", "of": {"defect": "N on S's site"}, "method": {"name": "r²SCAN supercell at one k-point, searched from several starting structures in PBEsol, corrected for its size, and set against HSE06's band edges", "program": "VASP 6.6.1, with our DFT code for the band edges and the permittivity, and pydefect 0.10.1 for the correction", "known_error": "Twenty-four acceptors' levels were 0.26 eV from measured ones on average, and mostly too deep; formation energies were 0.5 eV off for Schottky and Frenkel pairs, nearly all in halides, and a like calculation of neutral oxygen vacancies was 0.8 eV off."}, "notes": ["Charges from +3 to −1 were calculated, in a supercell of 48 atoms whose images lie 10.1 Å apart. There, at one mean-value k-point, away from Γ, VASP relaxed 15 defect structures with PBEsol, and then, with r²SCAN, the best at each charge that the defect held. A relaxation stops, often at its first step in the second functional, once it is predicted to gain under 4 meV more in the first or 8 meV in the second, and that gain is counted. One that runs out of steps may have up to 50 meV left. The size correction (after Kumagai and Oba) uses a static permittivity of 9.0 to 9.5 by axis.", "Only the nearest neighbours are listed, so longer bonds may be left out.", "The remaining notes are on the crystal's structure and ground state.", "r²SCAN puts Cu's and Ag's filled d levels too high, so such a compound's gap is typically 0.6 to 1.1 eV too narrow, and can close."], "caution": "Some of these results are doubtful; see the notes after them.", "values": {"stable_charges": null, "transition_levels": null, "formation_energy_with_fermi_level_at_valence_band_top_eV": null, "formation_energy_with_fermi_level_in_mid_gap_eV": null}, "structure": {"cell": {"a": 5.611, "c": 9.543}, "sites": [["Ag", "2a", 0, 0, 0], ["Ag", "2c", 0, 0.5, 0.25], ["Ga", "2b", 0, 0, 0.5], ["B", "2d", 0, 0.5, 0.75], ["S", "8g", 0.1853, 0.2802, 0.637]], "relaxed_in": "r²SCAN", "starting_structure": "a calculated one from the Alexandria database"}, "ground_state": {"method": "r²SCAN", "program": "our DFT code", "energy_above_hull_meV_per_atom": 20, "magnetic_order": "none"}, "notes_on_the_results": {"notes": ["The band edges are HSE06's, by our DFT code, 2.8 eV apart. Aligned by the mean electrostatic potential, HSE06's valence-band top lies 0.51 eV below r²SCAN's, and its conduction-band bottom 0.21 eV above r²SCAN's, whose gap is 2.09 eV with the supercell's settings. Unless it is said below, a deep level stays put while those edges move, so its depth changes by that edge's shift.", "The defect's levels aren't settled, since at a charge of 0 the whole cell rearranged. Started from the same rearrangement, the perfect supercell gains nothing that matters in PBEsol, so the rearrangement is the defect's own, and reaches too far for this cell.", "The study goes on without counting those runs of the defect, so none of the numbers below is settled. That leaves no calculated state at a charge of 0, though one there may be stable. It may lie far lower, so any formation energy below may be far too high, and any charge beyond those that were calculated is a guess. As the Fermi level rises through the gap, the defect's charge goes from +2 to 0, then −1. (+2/0) isn't settled: at a charge of 0, the search for a trapped hole found only one that has at most a quarter of its orbital on any one atom, and whose depth this method can't give. Such a carrier can still be a small polaron that one atom shares with its neighbours. By r²SCAN or r²SCAN+rVV10, with the self-interaction taken out, most that we examined had over two thirds of their orbital on seven atoms. The charge of +2 may not be stable at all, since the state at a charge of 0 may lie lower. (0/−1) isn't settled: at a charge of 0, the search for a trapped hole found only one that has at most a quarter of its orbital on any one atom, and whose depth this method can't give. Whatever that state's energy, the charges +1 and −1 cross 0.09 eV above the valence-band top and 2.73 eV below the conduction-band bottom, so the acceptor level is at least that deep.", "At a charge of −1, it has 1 B at 1.43 Å, 1 Ga at 1.88 Å and 2 Ag at 2.27 to 2.33 Å, where S had 1 B at 1.94 Å, 1 Ga at 2.29 Å and 2 Ag at 2.52 to 2.60 Å, and lies 0.3 Å off the site. At a charge of +2, with one unpaired electron and 50% of the atoms' spin on one S and one N, it has 1 B at 1.49 Å, 1 S at 1.70 Å and 1 Ga at 2.00 Å, where S had 1 B at 1.94 Å, 1 Ga at 2.29 Å and 2 Ag at 2.52 to 2.60 Å (of which 2 Ag are now 3.33 to 3.62 Å away), and lies 0.9 Å off the site, and one Ga atom has moved 0.8 Å towards the defect's site.", "Formation energy, not settled: 2.82 eV with the Fermi level in mid-gap (3.85 eV at the valence-band top and 1.41 eV at the conduction-band bottom), under the conditions of growth that favour the defect most, with chemical potentials, counted from the elements at 0 K, of −1.75 eV for N and −0.18 eV for S, in equilibrium with solid AgBS₂ (structure by analogy), solid BN from the Materials Project, solid BS₂ and solid Ag₃BS₃ (structure by analogy). These energies put the crystal 20 meV per atom above its competing phases of other formulas, which is within the functional's error, so it is taken as level with them, which narrows the chemical potentials' range or fixes them.", "At a charge of 0 at least one starting structure didn't settle, or rearranged the whole cell, and is left out.", "These further numbers aren't settled. A state at a charge of 0 isn't counted, since the whole cell rearranged. If it is counted, then by r²SCAN's own states, at +3, +2, +1, 0 and −1, (0/−1) lies 1.70 eV inside the valence band, (+2/−1) lies 0.13 eV above the valence-band top and the uncounted state at a charge of 0 misses being stable by 1.82 eV. At a charge of 0 the search for a trapped hole found one that is bound by 0.46 eV, but only 24% of it lies on its leading atom. The distortion that traps the hole costs 0.25 eV, so that its light would peak at 2.11 eV."]}, "run_times": {"this_property": ["Our DFT code, r²SCAN single point (8 atoms, 4×4×4 k-mesh): 8 s on 4 vCPUs (AMD EPYC).", "Our DFT code, HSE06 single point with band energies (8 atoms, 4×4×4 k-mesh, bands at 1 k-point): 25 s on 16 vCPUs (AMD EPYC).", "Our DFT code, r²SCAN single point with band energies (8 atoms, 5×5×5 k-mesh, bands at 4 k-points): 7 s on 4 vCPUs (AMD EPYC).", "Our DFT code, r²SCAN DFPT Γ-point phonons, permittivity and Born charges with their ground state (8 atoms, 5×5×5 k-mesh, further k-points of its own for the field's response): 21 s on 16 vCPUs (AMD EPYC).", "pydefect, finite-size charge corrections, 19 runs: 2 to 3 s each on 4 vCPUs, summing to 40 s.", "Its runs, timed or not, include those on the perfect crystal, and any on an element, but not those behind its hull of competing phases."]}}